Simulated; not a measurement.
{"material": "amorphous Si₅₉P₂₇Al₁₄ oxide", "nominal_atomic_percent": {"Al": 4.57, "O": 67.37, "P": 8.81, "Si": 19.25}, "how_its_cells_were_made": "The learned potential PET-MAD-S 1.6 cooled 6 melts of about 102 atoms (starting temperature 4300 to 4500 K) at 95 to 99 K/ps, with its pressure corrected to DFT's, to 45% of their starting temperature, and then to 300 K in a few ps. VASP, in r²SCAN+rVV10 without spin, then relaxed each glass's atoms and volume at 0 K. Springs kept the hot anions from pairing. So fast a quench leaves more disorder than a real glass has, and the composition may really crystallise or unmix.", "cell": "Number 4 of 6. One cell's values scatter about the glass's.", "atoms_in_the_cell": {"Al": 3, "O": 67, "P": 9, "Si": 20}, "structure": {"method": "A learned potential's quench, last relaxed in r²SCAN+rVV10 by our DFT code.", "cubic_cell_side_angstrom": 11.074, "positions_angstrom": {"Al": [[0.8, 1.65, 1.36], [6.96, 6.54, 6.98], [3.66, 6.09, 1.04]], "O": [[9.31, 4.12, 1.68], [3.7, 3.01, 9.64], [8.15, 5.77, 9.8], [10.86, 10.36, 3.85], [2.19, 8.65, 6.35], [4.05, 4.46, 0.53], [10.66, 4.91, 5.44], [8.25, 10.36, 2.4], [8.61, 9.21, 4.57], [2.79, 6.78, 10.71], [7.32, 3.41, 10.59], [9.81, 3.74, 9.43], [4.51, 9.63, 5.49], [7.72, 6.41, 1.08], [0.27, 4.69, 0.06], [1.42, 7.78, 8.85], [9.3, 3.05, 6.17], [10.93, 7.36, 4.36], [5.82, 5.41, 7.76], [5.13, 6.98, 1.35], [0.21, 2.21, 10.73], [2.21, 2.57, 4.66], [6.12, 0.92, 9.34], [2.35, 9.93, 4.06], [6.16, 0.16, 6.84], [7.39, 7.89, 7.93], [6.16, 6.83, 5.5], [10.25, 0.78, 1.38], [0.58, 3.21, 2.23], [0.27, 7.02, 6.91], [8.48, 5.57, 6.35], [10.59, 1.31, 7.79], [1.58, 0.78, 6.37], [5.72, 2.5, 7.45], [1.86, 5.8, 5.05], [1.56, 0.21, 2.01], [8.01, 1.41, 7.72], [11.05, 5.98, 2.25], [8.35, 10.01, 8.92], [0.91, 8.62, 2.27], [8.69, 1.88, 3.15], [3.19, 9.24, 10.15], [5.91, 9.34, 9.33], [9.9, 7.14, 11.01], [6.53, 5.7, 3.25], [7.0, 8.28, 2.82], [3.95, 10.45, 7.91], [3.93, 7.74, 8.57], [3.54, 7.6, 4.26], [7.59, 8.08, 10.43], [1.89, 1.21, 8.91], [8.62, 4.31, 4.16], [0.87, 9.99, 8.2], [7.71, 3.86, 8.05], [5.12, 2.24, 0.5], [6.36, 4.15, 5.57], [2.7, 5.93, 2.46], [9.32, 0.42, 5.64], [2.77, 2.89, 7.13], [9.42, 8.13, 2.44], [7.58, 1.18, 0.87], [3.94, 1.12, 5.85], [2.61, 2.32, 0.72], [4.28, 5.12, 4.45], [6.89, 3.38, 2.1], [1.19, 3.77, 9.03], [10.65, 9.3, 6.33]], "P": [[2.71, 7.8, 9.61], [8.33, 9.0, 3.07], [3.8, 3.01, 0.16], [7.41, 8.91, 9.07], [9.2, 4.48, 5.58], [2.58, 1.9, 5.88], [0.1, 3.55, 10.12], [8.48, 6.86, 10.87], [6.5, 1.22, 7.97]], "Si": [[9.96, 10.08, 5.16], [0.83, 8.58, 7.27], [2.42, 2.7, 8.7], [1.16, 10.11, 2.97], [6.51, 6.83, 2.11], [8.22, 4.17, 9.52], [0.91, 0.46, 7.86], [3.1, 8.92, 5.04], [4.36, 9.32, 8.97], [8.37, 3.42, 2.79], [6.71, 2.52, 0.71], [5.82, 5.48, 4.71], [8.79, 0.79, 1.9], [4.61, 10.87, 6.49], [10.92, 4.48, 1.68], [9.33, 1.51, 6.81], [10.93, 7.49, 2.74], [6.31, 4.0, 7.21], [0.43, 6.33, 5.48], [3.06, 6.08, 4.0]]}}, "density": {"method": "The volume that VASP's r²SCAN+rVV10 gave after the learned potential's quench.", "known_error": "It was 4% from the measured density (root mean square) in 45 oxide glasses and dense films.", "g_per_cm3": 2.44}, "thermal_conductivity": {"method": "Calculated by the harmonic theory of Allen and Feldman, in r²SCAN+rVV10 without spin, by our plane-wave PAW DFT code. That relaxed the cell's atoms again at its volume, to 0.003 eV/Å, and found its force constants by perturbation theory, at 500 eV and Γ. They were interpolated to 4×4×4 wavevectors, with the long-ranged forces of the Born charges. A mode's diffusivity sums its couplings to the others by the heat flux, and we gave that sum's delta function a Gaussian's standard deviation of 1.6 meV, which is four spacings of the lower half of the modes. The modes have Bose–Einstein statistics, and the structure is frozen at every temperature. Anharmonicity, the long free paths of sound waves, any electrons' heat and a film's interfaces are left out.", "known_error": "It usually reads low, and it failed its check on films. For about 55 bulk oxide glasses at room temperature, it gave a median 0.8 of the measured value, and 0.65 to 1.1 for eight in ten. About a quarter of those were measured as diffusivities, which we multiplied by our own heat capacities. For 19 oxide and nitride films the median was 0.8 too, but that range was 0.5 to 1.6, and it predicted the changes between one laboratory's films no better than assuming none. In–Zn and In–Ga–Zn oxides read 0.45 to 0.75, and no oxide of Hf or Zr could be checked. Other temperatures are nearly unchecked, and the cold values can be much lower still, as Si₃N₄'s was at 100 K.", "at_300_k_w_per_m_k": 0.807, "along_x_y_and_z_at_300_k_w_per_m_k": [0.847, 0.881, 0.695], "by_temperature_w_per_m_k": {"100 K": 0.399, "150 K": 0.555, "200 K": 0.665, "250 K": 0.746, "300 K": 0.807, "400 K": 0.894, "500 K": 0.95, "600 K": 0.987}}, "dielectric_response": {"method": "Perturbation theory in r²SCAN+rVV10 by our DFT code, on a shifted 2×2×2 mesh, with the ions' part from the harmonic modes at Γ. One soft mode can dominate that part in a cell.", "known_error": "These weren't themselves checked against measurements. In 356 oxide cells both constants were a median 2% above those of a method in VASP, whose static constant erred by about 25% against measured oxides. That one was 1.6 to 1.8 times too high for five of nine films with much La or Zr, and only 0.4 to 0.6 of the four highest measured constants, those of Nb₂O₅, SrTa₂O₆, LaLuO₃ and a bismuth borate.", "electronic_dielectric_constant": 2.27, "static_dielectric_constant": 4.3, "mean_born_charges_e": {"Al": 2.88, "O": -1.57, "P": 3.5, "Si": 3.24}}, "run_times": ["r²SCAN+rVV10 relaxation, perturbation theory with a field and Allen–Feldman sums in our DFT code (99 atoms): 404 s on 16 vCPUs (AMD EPYC)."]}